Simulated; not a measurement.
{"formula": "CsPuVSe4", "space_group": "P2_1/m", "property": "Bader charges", "method": {"name": "r²SCAN+rVV10, with Bader's analysis of the density", "program": "our DFT code", "known_error": "In our tests on over 100 crystals, our DFT code's and VASP's mean charges of an element differed by 0.01 e in the median, and by about 0.3 e at most, in perchlorates, where our DFT code's match a calculation with all the electrons."}, "notes": ["Sites are numbered by element in the order of the structure's list, and are given only where an element's atoms differ by 0.05 e or more.", "A Bader charge is not an oxidation state: in a salt it's usually smaller, and in an alloy it also counts how the atoms share the space.", "Our own script averages the atoms' charges, and gives any maximum of the density on a bond between two like atoms of a non-metal or metalloid to those atoms.", "The values leave out spin–orbit coupling.", "The remaining notes are on the crystal's structure and ground state.", "A partly filled 5f shell has several states in r²SCAN, and a calculation can end in one that is up to 0.1 eV per atom above the lowest, with another gap and another ranking of the magnetic orders.", "r²SCAN puts the filled 5f levels of plutonium too high and the empty ones too low, so the real gap may be much wider than r²SCAN's.", "r²SCAN+rVV10 can choose the wrong magnetic order, or give one to a crystal that really has none."], "caution": "The crystal's structure or ground state is in some doubt; see the notes after the results.", "structure": {"cell": {"a": 6.703, "b": 6.926, "c": 9.724, "beta": 109.33}, "sites": [["Cs", "2e", 0.2454, 0.25, 0.4409], ["Pu", "2e", 0.2771, 0.25, 0.9519], ["V", "2e", 0.7186, 0.25, 0.8346], ["Se", "2e", 0.9121, 0.25, 0.6776], ["Se", "2e", 0.9257, 0.25, 0.0731], ["Se", "4f", 0.4811, 0.5086, 0.7951]], "relaxed_in": "r²SCAN+rVV10", "starting_structure": "a calculated one from the Alexandria database"}, "values": {"mean_charges_e": {"Cs": 0.81, "Pu": 1.7, "V": 1.37, "Se": -0.97}, "charges_of_unlike_sites_e": {"Se1": -1.0, "Se2": -0.93, "Se3": -0.98}, "mean_basin_volumes_Å3": {"Cs": 38.7, "Pu": 21.7, "V": 11.0, "Se": 35.4}}, "ground_state": {"method": "r²SCAN+rVV10", "program": "our DFT code", "energy_above_hull_meV_per_atom": 59, "magnetic_order": "ferromagnetic", "kind_of_order_is_decided_in_this_method": false}, "notes_on_the_results": {"notes": ["The remaining notes are on the crystal's structure and ground state.", "The ground state's moments on plutonium are the spins alone, without the orbital moments that spin–orbit coupling brings. The real moments on plutonium, and their order, may be quite different, or they may vanish.", "The magnetic order is undecided, since the lowest states are too close to rank with confidence."]}, "run_times": {"this_property": ["Our DFT code, r²SCAN+rVV10 single point with Bader charges (14 atoms, 96 k-points, spin-polarised): 1.9 min on 16 vCPUs (Intel Xeon)."]}}